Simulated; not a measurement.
{"formula": "Ti2O3F", "space_group": "Pmn2_1", "property": "Bader charges", "method": {"name": "r²SCAN+U (U = 1.4 eV on Ti), with Bader's analysis of the density", "program": "our DFT code", "known_error": "In our tests on over 100 crystals, our DFT code's and VASP's mean charges of an element differed by 0.01 e in the median, and by about 0.3 e at most, in perchlorates, where our DFT code's match a calculation with all the electrons."}, "notes": ["Sites are numbered by element in the order of the structure's list, and are given only where an element's atoms differ by 0.05 e or more.", "A Bader charge is not an oxidation state: in a salt it's usually smaller, and in an alloy it also counts how the atoms share the space.", "Our own script averages the atoms' charges, and gives any maximum of the density on a bond between two like atoms of a non-metal or metalloid to those atoms.", "Electrons between the atoms, as in an electride, count as an atom's unless the density has a maximum there.", "The remaining notes are on the crystal's structure and ground state.", "r²SCAN+U can choose the wrong magnetic order, or give one to a crystal that really has none.", "A U can give moments to a compound with one d electron that really has none, as it does the metal SrVO₃, and VO₂, whose ions really pair."], "caution": "The crystal's structure or ground state is in some doubt; see the notes after the results.", "values": {"mean_charges_e": {"Ti": 2.27, "O": -1.25, "F": -0.8}, "charges_of_unlike_sites_e": {"Ti1": 2.32, "Ti2": 2.22}, "mean_basin_volumes_Å3": {"Ti": 7.4, "O": 13.0, "F": 12.1}}, "structure": {"cell": {"a": 2.98, "b": 9.37, "c": 4.715}, "sites": [["Ti", "2a", 0, 0.1152, 0], ["Ti", "2a", 0, 0.6148, 0.0655], ["O", "2a", 0, 0.482, 0.7513], ["O", "2a", 0, 0.7767, 0.3349], ["O", "2a", 0, 0.9709, 0.7276], ["F", "2a", 0, 0.2726, 0.3399]], "relaxed_in": "r²SCAN+U (U = 1.4 eV on Ti)", "starting_structure": "a calculated one, made by putting other elements into a structure from the Materials Project or the Crystallography Open Database and relaxing it with the learned potential PET-OMat"}, "ground_state": {"method": "r²SCAN+U", "program": "our DFT code", "energy_above_hull_meV_per_atom": 25, "magnetic_order": "ferromagnetic"}, "notes_on_the_results": {"notes": ["The remaining notes are on the crystal's structure and ground state.", "The crystal comes out as a metal with its U, which suits insulators: a U favours moments, and an order of charges or orbitals that would open a gap can be missed."]}, "run_times": {"this_property": ["Our DFT code, r²SCAN+U single point with Bader charges (12 atoms, 672 k-points, spin-polarised): 42 s on 16 vCPUs (AMD EPYC)."]}}